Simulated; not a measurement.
{"formula": "RbKZnF4", "space_group": "I4mm", "property": "spin–orbit splittings at the band edges", "method": {"name": "r²SCAN with spin–orbit coupling", "program": "dft", "known_error": "In our tests on 11 semiconductors with no atom heavier than tellurium, r²SCAN's split-off energies were typically 5% under the measured ones (in Carrier and Wei, arXiv:cond-mat/0403409), while its gaps are usually too narrow, and its spin splittings have had only one test against measurement (Sakano et al., arXiv:1205.3005)."}, "notes": ["The bands, and so the gap, were made self-consistent with spin–orbit coupling, with no atom moved.", "Coordinates of k are in the reciprocal axes of the conventional cell.", "The remaining notes are on the crystal's structure and ground state.", "The gap of a halide in r²SCAN is typically 25 to 35% too narrow, by our tests."], "structure": {"cell": {"a": 4.091, "c": 13.402}, "sites": [["Rb", "2a", 0, 0, 0], ["K", "2a", 0, 0, 0.2903], ["Zn", "2a", 0, 0, 0.648], ["F", "2a", 0, 0, 0.4968], ["F", "2a", 0, 0, 0.7975], ["F", "4b", 0, 0.5, 0.1508]], "relaxed_in": "r²SCAN", "starting_structure": "a calculated one from the Open Quantum Materials Database"}, "values": {"r²SCAN_gap_without_the_coupling_eV": 5.13, "r²SCAN_gap_with_the_coupling_eV": 5.12, "valence_top_at": "zone-boundary point k = (0.5, 0.5, 0)", "conduction_bottom_at": "Γ", "valence_spin_splitting_meV": 0, "valence_spin_splitting_coefficient_α_eV_Å": "under 0.05", "conduction_spin_splitting_meV": 0, "conduction_spin_splitting_coefficient_α_eV_Å": "under 0.05"}, "ground_state": {"method": "r²SCAN", "program": "dft", "energy_above_hull_meV_per_atom": 4, "magnetic_order": "none"}, "notes_on_the_results": {"notes": ["Without the coupling, neither edge is a threefold level that lies clear of the other bands, so no split-off energy is given.", "Spins at the valence edge: the band's two branches lie within 1 meV of each other. Near the zone-boundary point k = (0.5, 0.5, 0) they have no splitting that is linear in k, or one with a coefficient under 0.05 eV Å.", "Spins at the conduction edge: the band's two branches lie within 1 meV of each other. Near Γ they have no splitting that is linear in k, or one with a coefficient under 0.05 eV Å. The fit gives about 0.006, which is too small to be resolved here."]}, "run_times": {"this_property": ["r²SCAN+SOC single point with band energies (7 atoms, 100 k-points, with a search for the band edges over many further k-points): 7 s on 16 vCPUs (AMD EPYC)."]}}